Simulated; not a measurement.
{"series": "(Cp)* → cyclo[CCHCHCHCH]* + H* (Cp is cyclopentadienyl, C5H5) on Rh(111)", "what_changes": "the layer that covers the face", "about": "These values are gathered from the members' own records, and the series may have further members that aren't given here. A pair of members is compared in the methods that have both. The methods disagree on it if two put it in opposite orders, each by more than any stated margin, and it's otherwise too close to tell if one is within that margin. Signs are counted likewise. A percentage is null where the mean size is within the margin. Agreement between methods doesn't show that they're right.", "quantities": [{"quantity": "the top above the reactants, in eV", "methods_and_checks": ["Plane-wave PAW DFT. rev-vdW-DF2 made the structures and vibrations, from starts that learned potentials proposed, and r²SCAN+rVV10, optB88-vdW and RPBE are single points on those structures. optB88-vdW is close kin to rev-vdW-DF2, so their agreement shows little. RPBE has no dispersion, so it binds large fragments too weakly, to the slab and to each other. A star marks what is adsorbed. Energies are electronic, with no zero-point energy unless they say so. PET-MAD ran with D3 dispersion. A covered cell keeps its whole layer, and no barrier to getting through that is counted. Against 15 barriers of small molecules on Ru, Rh, Ir and NiAl, derived from measurements (three are those of functionals that match molecular beams, one of them RPBE), the mean absolute error was 0.41 eV (46% of the mean size) in rev-vdW-DF2, 0.50 (55%) in r²SCAN+rVV10, 0.35 (39%) in optB88-vdW and 0.16 (18%) in RPBE. On average rev-vdW-DF2 put the 7 from the gas 0.56 eV (77%) too low, the 5 splittings on the surface 0.29 eV (31%) too low and the 3 recombinations 0.28 eV (22%) too high. In rev-vdW-DF2, 29 differences between them of over 0.2 eV (0.87 on average) were 58% off, and 86% had the right sign. So rev-vdW-DF2 missed our pass mark (0.2 eV and 25%, with differences under 50% off and 85% right in sign). RPBE met it. Trends between faces are barely tested. No measured case had a halogen, a precursor or a large ligand, or was on Mo or a silicide. That check is of clean faces. Among spectators only two values were checked, water's binding among O on Ru and CO's barrier to burning among O on Rh (with 0.44 of a layer, against the measured 0.5), and the mean absolute error was 0.18 eV (20% of the mean size) in rev-vdW-DF2, 0.33 (37%) in r²SCAN+rVV10, 0.18 (21%) in optB88-vdW and 0.27 (30%) in RPBE. These are too few for a pass."], "members": [{"member": "none", "rev-vdW-DF2": 1.13, "r²SCAN+rVV10": 1.16, "optB88-vdW": 1.19, "RPBE": 1.19}, {"member": "I*, 3 in the cell, or 3.0 a nm²", "rev-vdW-DF2": 1.19, "r²SCAN+rVV10": 1.21, "optB88-vdW": 1.26, "RPBE": 1.3}, {"member": "CO*, 4 in the cell, or 4.0 a nm²", "rev-vdW-DF2": 1.23, "r²SCAN+rVV10": 1.26, "optB88-vdW": 1.29, "RPBE": 1.31}, {"member": "O*, 10 in the cell, or 9.9 a nm²", "note": "Its own record lists doubts. ", "rev-vdW-DF2": 1.57, "r²SCAN+rVV10": 1.69, "optB88-vdW": 1.58, "RPBE": 1.37}], "agreement": {"margin": 0.05, "all methods but RPBE": {"on_each_member's_sign": {"agree": 4, "disagree": 0}, "on_each_pair's_order": {"agree": 4, "disagree": 0, "too_close_to_tell": 2}}, "all methods": {"on_each_member's_sign": {"agree": 4, "disagree": 0}, "on_each_pair's_order": {"agree": 4, "disagree": 0, "too_close_to_tell": 2}}, "r²SCAN+rVV10 against rev-vdW-DF2": {"on_each_member's_sign": {"agree": 4, "disagree": 0}, "on_each_pair's_order": {"agree": 4, "disagree": 0, "too_close_to_tell": 2}, "mean_difference": 0.05, "mean_absolute_difference_as_percent_of_the_mean_size": 3.9, "mean_absolute_difference_in_changes_between_members_as_percent_of_their_mean_size": 22.1}, "optB88-vdW against rev-vdW-DF2": {"on_each_member's_sign": {"agree": 4, "disagree": 0}, "on_each_pair's_order": {"agree": 5, "disagree": 0, "too_close_to_tell": 1}, "mean_difference": 0.05, "mean_absolute_difference_as_percent_of_the_mean_size": 3.9, "mean_absolute_difference_in_changes_between_members_as_percent_of_their_mean_size": 13.2}, "RPBE against rev-vdW-DF2": {"on_each_member's_sign": {"agree": 4, "disagree": 0}, "on_each_pair's_order": {"agree": 5, "disagree": 0, "too_close_to_tell": 1}, "mean_difference": 0.0125, "mean_absolute_difference_as_percent_of_the_mean_size": 8.8, "mean_absolute_difference_in_changes_between_members_as_percent_of_their_mean_size": 69.9}}}]}